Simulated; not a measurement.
{"step": "HN(CH3)2* → N(CH3)2* + H*", "face": "Cu(111)", "about": "Part of a network of reactions for the thermal atomic layer deposition of Cu on itself. The slab was cut from the crystal at rev-vdW-DF2's lattice (a = 3.608 Å), and is 6.2 Å thick, with its lowest 50% of atoms held. In rev-vdW-DF2's tests of this slab with Cl, CO and an adatom, a finer k-mesh than the energies' moved an energy of adsorption by up to 0.02 eV (1.4%), a wider cell (where the site was the same) by 0.03 eV (2.2%), and more held layers by 0.04 eV (3.0%), where the percentages are of those energies' mean size.", "method": "Plane-wave PAW DFT in our DFT code. rev-vdW-DF2 made the structures and vibrations, from starts that learned potentials proposed, and r²SCAN+rVV10, optB88-vdW and RPBE are single points on those structures. optB88-vdW is close kin to rev-vdW-DF2, so their agreement shows little, and RPBE has no dispersion, so it binds large fragments too weakly. A star marks what is adsorbed. Each fragment is alone in its cell on a clean face, where a film that grows is crowded and rough. Energies are electronic, with no zero-point energy unless they say so. The slab is Cu64, with its lowest 32 atoms held, in a cell of 0.90 nm² by 22.5 Å, with a dipole correction. Its k-mesh is 2×2 shifted for structures and 4×4 shifted for energies, which are extrapolated from a Gaussian smearing of 0.2 eV. Each energy had a search for lower electronic states. rev-vdW-DF2's also tested for a magnet, and the other methods have spin only where it found one. Wavenumbers are with the slab held still, so by the reduced mass the stretch of a bond to one of its atoms is too low, by up to about half where that atom is much the lighter. Reactants and products are each at their lowest found, and apart, from runs that aren't among those timed here. Free molecules and solids were relaxed in rev-vdW-DF2 too, in cells and meshes of their own, and each method has one cutoff for them and the slab. Atoms count as bonded within 1.22 times the sum of their covalent radii plus 0.1 Å, and hollows of different stacking aren't told apart.", "search": "The learned potential PET-MAD began 18 scans and 40 guesses with the bonds half made, and refined the lowest, which it also tried at 24 other places. Another learned potential climbed from 32 copies of the lowest tops. DFT tried 2 of the lowest paths, and a lower one may exist. Moves between sites and conformers are taken to be faster than the step. One calculator jumped between all these structures, which is the likely cause of any warning on its trajectory's energy.", "known_errors": ["Against 15 barriers of small molecules on Ru, Rh, Ir and NiAl, derived from measurements (three are those of functionals that match molecular beams, one of them RPBE), the mean absolute error was 0.41 eV (46% of the mean size) in rev-vdW-DF2, 0.50 (55%) in r²SCAN+rVV10, 0.35 (39%) in optB88-vdW and 0.16 (18%) in RPBE. On average rev-vdW-DF2 put the 7 from the gas 0.56 eV (77%) too low, the 5 splittings on the surface 0.29 eV (31%) too low and the 3 recombinations 0.28 eV (22%) too high. In rev-vdW-DF2, 29 differences between them of over 0.2 eV (0.87 on average) were 58% off, and 86% had the right sign. So rev-vdW-DF2 missed our pass mark (0.2 eV and 25%, with differences under 50% off and 85% right in sign). RPBE met it. Trends between faces are barely tested. No measured case had a halogen, a precursor or a large ligand, or was on Mo or a silicide.", "A random 162 steps were searched again on PET-MAD alone, about three times as hard and from another seed. In rev-vdW-DF2 its top was over 0.1 eV lower (about 14% of a typical barrier) in 24, and that much higher in 11. Only 10 of the lower ones were converged saddles that lead to the products, and those were at most 0.5 eV lower.", "As a test of the program alone, VASP made r²SCAN+rVV10 single points on the same structures for 1099 steps of smaller fragments without spin. Its barriers differed from our DFT code's by a mean 0.004 eV (0.6% of their mean size), and by at most 0.03."], "outcome": "The top is a saddle that was converged on DFT's forces, with a negative curvature along its mode. DFT relaxations from its two sides gave the structures before and after it. Those could stop at 0.05 eV/Å, so either may be a shelf and no true minimum.", "top_above_the_reactants_eV": {"rev-vdW-DF2": 1.6, "r²SCAN+rVV10": 1.63, "optB88-vdW": 1.64, "RPBE": 1.68, "range": "0.08 eV, 5% of their mean size (0.04 eV without RPBE)"}, "top_above_the_free_molecule_eV": {"rev-vdW-DF2": 0.72, "r²SCAN+rVV10": 0.56, "optB88-vdW": 0.71, "RPBE": 1.62, "range": "1.06 eV, 117% of their mean size (0.16 eV without RPBE)", "signs": "agree"}, "reaction_energy_eV": {"rev-vdW-DF2": 0.72, "r²SCAN+rVV10": 0.56, "optB88-vdW": 0.76, "RPBE": 0.95, "range": "0.39 eV, 52% of their mean size (0.20 eV without RPBE)", "signs": "agree"}, "rates": {"about": "By transition-state theory, at kT/h over the highest in free energy of the top and the two sides, with no tunnelling, diffusion or count of equivalent paths. Where two fragments meet, a constant is per site, and is to be multiplied by both coverages. The adsorbate's atoms vibrate harmonically on a rigid slab, with imaginary modes and those under 50 cm⁻¹ raised to that, which understates the entropy of what is loosely bound.", "°C": [200, 300, 400], "forward": {"rev-vdW-DF2_zero_point_change_to_the_top_eV": -0.3, "rev-vdW-DF2_prefactor_over_the_top_at_300_°C_per_s": "1.1e+13", "log10_rate_constant_per_s": {"rev-vdW-DF2": [-0.9, 1.6, 3.4], "r²SCAN+rVV10": [-1.3, 1.3, 3.1], "optB88-vdW": [-1.4, 1.2, 3.1], "RPBE": [-1.8, 0.9, 2.8], "range": [0.9, 0.7, 0.6], "range_without_RPBE": [0.5, 0.4, 0.3]}}, "backward": {"rev-vdW-DF2_zero_point_change_to_the_top_eV": -0.09, "rev-vdW-DF2_prefactor_over_the_top_at_300_°C_per_s": "7.3e+13", "log10_rate_constant_per_s": {"rev-vdW-DF2": [5.4, 7.0, 8.1], "r²SCAN+rVV10": [3.2, 5.2, 6.6], "optB88-vdW": [5.4, 6.9, 8.1], "RPBE": [7.0, 8.2, 9.2], "range": [3.8, 3.0, 2.6], "range_without_RPBE": [2.2, 1.8, 1.5]}}, "from_the_gas": {"about": "Of an ideal gas that is trapped at every collision, and then either leaves or takes this step, on 15 sites a nm².", "collisions_per_site_and_s_at_10_Pa": [12000.0, 11000.0, 10000.0], "log10_chance_per_collision": {"rev-vdW-DF2": [-9.2, -8.1, -7.3], "r²SCAN+rVV10": [-7.5, -6.7, -6.0], "optB88-vdW": [-9.1, -8.0, -7.1], "RPBE": [-18.7, -16.0, -13.9], "range": [11.2, 9.3, 7.9], "range_without_RPBE": [1.7, 1.4, 1.3]}}}, "in_rev-vdW-DF2": {"apart": {"HN(CH3)2*": "N to 1 Cu", "N(CH3)2*": "N to 2 Cu", "H*": "H to 3 Cu"}, "along_the_path": {"before": {"eV_against_the_top_on_the_structures_mesh": -1.59, "parting_N5–H6_Å": 1.03, "bonded": "N to 1 Cu"}, "top": {"eV_against_the_top_on_the_structures_mesh": 0.0, "parting_N5–H6_Å": 1.85, "bonded": "N to 1 Cu; H to 2 Cu"}, "after": {"eV_against_the_top_on_the_structures_mesh": -0.84, "parting_N5–H6_Å": 2.98, "bonded": "N to 2 Cu; H to 3 Cu"}}, "at_the_top": {"bonds_to_the_slab_Å": {"N5–Cu(s)": [1.96], "H6–Cu(s)": [1.75, 1.77]}, "own_bonds_Å": {"C1–N5": 1.44, "N5–C7": 1.44}, "bader_charge_e": -0.35, "bader_charges_e": {"C1": 0.34, "N5": -0.94, "C7": 0.34}, "work_function_eV": {"clean": 5.02, "with_it": 4.42}, "d_band_centre_of_the_bonded_atoms_when_clean_eV": -2.44, "largest_move_of_a_slab_atom_Å": 0.19, "wavenumbers_cm-1": "433i 66 73 83 167 176 222 238 252 476 765 799 912 1012 1047 1056 1157 1186 1369 1385 1390 1407 1413 1429 2843 2847 2885 2892 2922 2923", "structure_Å": "C1 0.00 0.00 2.94; H2 -0.88 0.22 2.32; H3 0.07 0.77 3.73; H4 -0.18 -0.98 3.44; N5 1.20 -0.05 2.14; H6 1.22 1.46 1.06; C7 2.40 -0.07 2.94; H8 2.38 0.72 3.72; H9 2.52 -1.05 3.45; H10 3.30 0.08 2.31; Cu(s) 1.21 -0.21 0.18; Cu(s) -0.06 2.09 0.01; Cu(s) 2.47 2.09 0.01"}}, "notes": ["No barrier was sought between the gas and its adsorbed state."], "run_times": ["a search for a fragment's poses with the learned potential PET-MAD (74 atoms): 543 s on 16 vCPUs (AMD EPYC).", "a search for a step's saddles with the learned potential PET-MAD (74 atoms): 822 s on 16 vCPUs (Intel Xeon).", "rev-vdW-DF2 search for a saddle and its ends in our DFT code, with the learned potential PET-MAD choosing the steps, 2 runs (74 atoms): 1,091 to 1,263 s each on 16 vCPUs (Intel Xeon).", "rev-vdW-DF2 relaxation of a slab in our DFT code (64 atoms): 33 s on 16 vCPUs (AMD EPYC).", "rev-vdW-DF2 single point on a slab in our DFT code, with a search for lower electronic states, 3 runs (64 to 74 atoms): 61 to 1,787 s each on 16 vCPUs (AMD EPYC, Intel Xeon).", "r²SCAN+rVV10 single point on a slab in our DFT code, with a search for lower electronic states, 2 runs (64 to 74 atoms): 156 to 186 s each on 16 vCPUs (AMD EPYC).", "optB88-vdW single point on a slab in our DFT code, with a search for lower electronic states, 2 runs (64 to 74 atoms): 51 to 180 s each on 16 vCPUs (AMD EPYC, Intel Xeon).", "RPBE single point on a slab in our DFT code, with a search for lower electronic states, 2 runs (64 to 74 atoms): 42 to 138 s each on 16 vCPUs (AMD EPYC, Intel Xeon).", "searches for saddles and their ends with a learned potential, and not DFT (74 atoms): 21 s on one shared H100.", "rev-vdW-DF2 force constants of an adsorbate by finite differences in our DFT code, 2 runs (74 atoms): 489 to 705 s each on 16 vCPUs (AMD EPYC, Intel Xeon)."]}